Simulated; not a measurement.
{"formula": "BeCdSn2As4", "space_group": "I-4", "property": "point defect", "of": {"defect": "Cd on Sn's site", "site": ["Sn", "2b", 0, 0, 0.5]}, "method": {"name": "HSE06 supercell at one k-point, with the atoms held where r²SCAN+rVV10 left them after a search in PBEsol, and corrected for its size", "program": "VASP 6.6.1, with our DFT code for the band gap and the permittivities, our DFT code for the step to the valence-band top, and pydefect 0.10.1 for the correction", "known_error": "This sort of defect wasn't checked systematically, but donors' levels deeper than 0.1 eV were 0.3 eV from measured ones on average, and anion vacancies' 0.5 eV. Any check of this hybrid's levels against measurement, here or in the notes, used r²SCAN's step from the supercell's highest filled level to the valence-band top. None was repeated with the hybrid's own step, which is used here. That step is calculated in our DFT code, and is taken to be the same in VASP."}, "notes": ["Charges from +2 to −2 were calculated, in a supercell of 48 atoms whose images lie 10.9 Å apart. There, at one mean-value k-point, away from Γ, VASP relaxed 15 defect structures with PBEsol, and then, with r²SCAN+rVV10, the best at each charge that the defect held. A relaxation stops, often at its first step in the second functional, once it is predicted to gain under 4 meV more in the first or 8 meV in the second, and that gain is counted. One that runs out of steps may have up to 50 meV left. The size correction (after Kumagai and Oba) uses a static permittivity of 13.9 to 14.1 by axis, from our DFT code's perturbation theory with r²SCAN. That functional gives this crystal a direct gap of only 0.51 eV, so the permittivity is a rough one, from a coarse k-mesh that avoids the points of high symmetry. Of two sites it is on the one that is lowest at a charge of −2, by 0.35 eV in PBEsol. Its other charges were started only there, and on another site its levels may differ.", "Only the nearest neighbours are listed, so longer bonds may be left out.", "The remaining notes are on the crystal's structure and ground state.", "With spin–orbit coupling a gap in r²SCAN+rVV10 is usually too narrow, so it needn't be nearer the real one than the gap without."], "caution": "Some of these results are doubtful; see the notes after them.", "structure": {"cell": {"a": 5.817, "c": 11.733}, "sites": [["Be", "2a", 0, 0, 0], ["Cd", "2c", 0, 0.5, 0.25], ["Sn", "2b", 0, 0, 0.5], ["Sn", "2d", 0, 0.5, 0.75], ["As", "8g", 0.2238, 0.2248, 0.8854]], "relaxed_in": "r²SCAN+rVV10", "starting_structure": "a calculated one from the Open Quantum Materials Database"}, "values": {"host_band_gap_eV": 0.83, "stable_charges": [0, -1, -2], "further_charges_may_be_stable": true, "transition_levels": [{"charges": "0/-1", "above_valence_band_eV": null, "below_conduction_band_eV": null}, {"charges": "-1/-2", "above_valence_band_eV": null, "below_conduction_band_eV": null}]}, "ground_state": {"method": "r²SCAN+rVV10", "program": "our DFT code", "energy_above_hull_meV_per_atom": 22, "magnetic_order": "none"}, "notes_on_the_results": {"notes": ["VASP then ran HSE06 on three of the defect's structures and on the perfect cell, with the atoms held. Those are the states that were stable in r²SCAN or might become so, and the hybrid hasn't tested any other charge. The valence-band top is the perfect cell's highest level, moved by HSE06's own step from its k-point to the true top, and the gap of 0.8 eV is HSE06's by our DFT code. These values leave out spin–orbit coupling, which narrows the ground state's gap by 0.10 eV. The step from the perfect cell's highest filled level to the valence-band top is 0.47 eV, by two HSE06 runs in our DFT code on r²SCAN+rVV10's structures: the perfect supercell at its one k-point, and the crystal's own cell on a k-mesh. Having only one k-point shifts that level, usually downwards through the exact exchange, and counting the step from it cancels that error.", "A carrier is widely spread in the hybrid. In so small a cell its exchange with itself and the size correction then make its level too deep, so that isn't settled. In our tests such acceptors came out 0.15 to 0.35 eV deeper than measured.", "As the Fermi level rises through the gap, the defect's charge goes from 0 to −1, then −2. (0/−1) isn't settled: at a charge of 0, a further hole may well be held like the one before it, but this method can't show by how much. (−1/−2) isn't settled, and came out 0.23 eV above the valence-band top and 0.60 eV below the conduction-band bottom. It isn't known whether the defect can turn positive.", "Counting from the valence-band top, the study from r²SCAN+rVV10's energies, in the same gap, has (0/−1) not settled; (−1/−2) at 0.14 eV.", "At a charge of −2, it has 4 As at 2.65 Å, where Sn had 4 As at 2.64 Å. At a charge of −1, with one unpaired electron and 53% of the atoms' spin on five As, it has 4 As at 2.63 to 2.67 Å, where Sn had 4 As at 2.64 Å.", "At a charge of −1 a carrier has a wide orbital, which in so small a cell gains up to 0.11 eV too much by exchange with itself, so it may be bound that much less.", "These further numbers aren't settled. By HSE06's own states, at 0, −1 and −2, (0/−1) lies 0.09 eV inside the valence band. The energy of so spread a hole depends on the cell. At its one k-point, the perfect crystal's highest filled level lies 0.47 eV below the valence-band top, and the hole gains up to 0.11 eV by exchange with itself.", "The remaining notes are on the crystal's structure and ground state.", "In r²SCAN+rVV10, a gap as narrow as this crystal's is often half the real one, or less."]}, "run_times": {"this_property": ["Our DFT code, r²SCAN single point, 2 runs (8 atoms): 9 s (4×4×4 k-mesh) and 15 s (200 k-points) on 4 vCPUs (AMD EPYC).", "Our DFT code, r²SCAN single point with band energies, 2 runs (8 atoms, 128 k-points): 10 s (bands at 3 k-points) and 24 s (bands at 97 k-points) on 4 vCPUs (AMD EPYC).", "Our DFT code, HSE06 single point with band energies (8 atoms, 75 k-points, bands at 1 k-point): 44 s on 16 vCPUs (AMD EPYC).", "Our DFT code, r²SCAN single point with band energies (8 atoms, 5×5×5 k-mesh, bands at 4 k-points): 15 s on 4 vCPUs (AMD EPYC).", "Our DFT code, r²SCAN DFPT permittivity and Born charges with their ground state (8 atoms, 4×4×4 k-mesh): 3.2 min on 16 vCPUs (AMD EPYC).", "Our DFT code, r²SCAN DFPT Γ-point phonons with their ground state (8 atoms, 4×4×4 k-mesh): 11 min on 16 vCPUs (AMD EPYC).", "pydefect, finite-size charge corrections, 17 runs: 2 to 3 s each on 4 vCPUs, summing to 36 s.", "Our DFT code, HSE06 single point of the perfect supercell for the step to the valence-band top (48 atoms, 1 k-point): 43 s on 16 vCPUs (Intel Xeon).", "Our DFT code, HSE06 single point with band edges for the step to the valence-band top (8 atoms, 125 k-points): 41 s on 16 vCPUs (Intel Xeon).", "Its runs, timed or not, include those on the perfect crystal, and the semilocal search for the defect's structures."]}}